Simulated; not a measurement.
{"formula": "Co(NO3)2·2H2O", "space_group": "P2_1/c", "property": "effective masses", "method": {"name": "r²SCAN+U+rVV10 without spin–orbit coupling or phonons, as the bare bands' conductivity masses, averaged over each edge's carriers at 300 K", "program": "The DFT code and BoltzTraP2 26.3.1"}, "notes": ["The layers lie in the bc plane.", "A carrier's mass is the harmonic mean over directions.", "The distance to the next band is the least at one k-point, among the states within 0.1 eV of the edge.", "The moments are held in their order, which a real crystal may have lost at 300 K. Another order, even of nearly the same energy, can halve or double a heavy mass.", "These masses can depend strongly on the U, and with the same U two codes differed by a quarter in one of our tests. Real carriers in such a crystal may hop as small polarons, which are left out.", "Coordinates of k are in the reciprocal axes of the conventional cell.", "The remaining notes are on the crystal's structure and ground state.", "In our tests on oxides, the gap in r²SCAN with a U missed measured ones by 0.5 eV on average, and was about as often too wide as too narrow.", "r²SCAN+U+rVV10 can choose the wrong magnetic order, or give one to a crystal that really has none."], "caution": "Some of these results are doubtful; see the notes after them.", "structure": {"cell": {"a": 5.59, "b": 8.491, "c": 7.953, "beta": 132.28}, "sites": [["Co", "2a", 0, 0, 0], ["N", "4e", 0.0843, 0.1999, 0.3475], ["H", "4e", 0.3705, -0.0128, 0.7788], ["H", "4e", 0.4648, 0.6112, 0.1677], ["O", "4e", 0.0418, 0.5728, 0.267], ["O", "4e", 0.0493, 0.7387, 0.5894], ["O", "4e", 0.3232, 0.242, 0.8939], ["O", "4e", 0.4909, 0.0119, 0.2552]], "relaxed_in": "r²SCAN+U+rVV10 (U = 2.3 eV on Co)", "starting_structure": "a calculated one from the Materials Project"}, "values": {"electron_mass_mₑ": 8.0, "electron_masses_by_direction_mₑ": {"at 12° from a": 4.6, "along b": 11, "at 12° from the normal to the ab plane": 16}, "electron_mass_within_layers_mₑ": 7.8, "electron_density_of_states_mass_mₑ": 7.9, "effective_density_of_conduction_states_at_300_K_per_cm3": 5.6e+20, "conduction_bottom_at": "Γ", "distance_to_the_next_conduction_band_of_its_spin_eV": 0.2, "hole_mass_mₑ": 12, "hole_masses_by_direction_mₑ": {"at 11° from c": 7.8, "along b": 11, "at 11° from the normal to the bc plane": 28}, "hole_mass_within_layers_mₑ": 9.3, "hole_density_of_states_mass_mₑ": 9.4, "effective_density_of_valence_states_at_300_K_per_cm3": 7.2e+20, "valence_top_at": "zone-boundary point k = (0.5, 0, 0)", "distance_to_the_next_valence_band_of_its_spin_eV": 0.06}, "ground_state": {"method": "r²SCAN+U+rVV10", "program": "dft", "energy_above_hull_meV_per_atom": 0, "magnetic_order": "antiferromagnetic"}, "notes_on_the_results": {"on_the_method": {"known_error": "We have no test on magnets or on bands as narrow as its electrons' and holes', whose masses depend strongly on the functional and the U, and whose real carriers often hop as small polarons."}}, "run_times": {"this_property": ["r²SCAN+U+rVV10 single point with band energies, 5 runs (30 atoms, 150 k-points, spin-polarised): from 25 s (bands at 8 k-points) to 66 s (bands at 320 k-points) on 16 vCPUs (AMD EPYC), summing to 3.9 min.", "BoltzTraP2, band interpolation and Boltzmann transport (30 atoms, 14 bands, 370 irreducible k-points): 8 s on 4 vCPUs (AMD EPYC).", "Together these used 63 vCPU-minutes."]}}